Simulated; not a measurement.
{"formula": "PdO2", "space_group": "P4_2/mnm", "property": "Bader charges", "method": {"name": "r²SCAN, with Bader's analysis of the density", "program": "our DFT code", "known_error": "In our tests on over 100 crystals, our DFT code's and VASP's mean charges of an element differed by 0.01 e in the median, and by about 0.3 e at most, in perchlorates, where our DFT code's match a calculation with all the electrons."}, "notes": ["A Bader charge is not an oxidation state: in a salt it's usually smaller, and in an alloy it also counts how the atoms share the space.", "Our own script averages the atoms' charges, and gives any maximum of the density on a bond between two like atoms of a non-metal or metalloid to those atoms.", "Electrons between the atoms, as in an electride, count as an atom's unless the density has a maximum there.", "The remaining notes are on the crystal's structure and ground state.", "A real form can lie above another if it is made at high pressure or temperature. DFT can also misrank two forms, as r²SCAN puts rutile above anatase, and hcp Co above bcc.", "Without a U, r²SCAN can turn an insulating oxide or halide with moments into a metal.", "r²SCAN can give a metal moments that are too large, or that the real one lacks, and can choose the wrong order."], "caution": "The crystal's structure or ground state is in some doubt; see the notes after the results.", "structure": {"cell": {"a": 4.52, "c": 3.14}, "sites": [["Pd", "2a", 0, 0, 0], ["O", "4f", 0.3082, 0.3082, 0]], "relaxed_in": "r²SCAN", "starting_structure": "a calculated one from the Materials Project"}, "values": {"mean_charges_e": {"Pd": 1.6, "O": -0.8}, "mean_basin_volumes_Å3": {"Pd": 10.9, "O": 10.6}}, "ground_state": {"method": "r²SCAN", "program": "our DFT code", "energy_above_hull_meV_per_atom": 47, "magnetic_order": "ferromagnetic", "kind_of_order_is_decided_in_this_method": false}, "notes_on_the_results": {"notes": ["The remaining notes are on the crystal's structure and ground state.", "The crystal lies 47 meV per atom above another structure of this formula, one built by analogy with a form of PtO₂, in space group Pnnm.", "The magnetic order is undecided, since the lowest states are too close to rank with confidence."]}, "run_times": {"this_property": ["Our DFT code, r²SCAN single point with Bader charges (6 atoms, 1,408 k-points, spin-polarised): 46 s on 4 vCPUs (AMD EPYC)."]}}